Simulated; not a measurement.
{"formula": "Ba3LaSb2O9", "space_group": "P-3m1", "property": "relaxed structure and formation energy", "method": {"name": "r²SCAN", "program": "dft", "known_error": "On oxides and halides in our tests, it missed measured formation enthalpies by 0.07 eV per atom and volumes by 1% on average. Its competing phases and elements may have used any of our builds. Put on one zero, their energies agreed within 0.13 meV per atom in nine of ten, but about one magnetic run in fifty ended in another state."}, "notes": ["A learned potential took the relaxation's first steps, and DFT finished it. No distortion of lower symmetry was looked for, except any that an order of spins or orbitals brings, so the crystal may be unstable against one.", "The values with spin–orbit coupling rest on a further run, with no atom moved. All the others leave it out.", "The hull is built from a list of measured and predicted phases of these elements, in the same method. Most of those were relaxed by a learned potential and then loosely by DFT, which in a few left the potential's cell as it was.", "The states at the Fermi level are averaged over about 0.1 eV.", "A label such as Ba1 counts that element's sites, in the structure's order.", "The formation energy is relative to bcc Ba, double hcp La, rhombohedral Sb and O₂ molecules.", "Our list of phases has no other structure of this formula, so none was compared."], "caution": "Some of these results are doubtful; see the notes after them.", "structure": {"cell": {"a": 6.084, "c": 7.476}, "sites": [["Ba", "1a", 0, 0, 0], ["Ba", "2d", "1/3", "2/3", 0.317], ["La", "1b", 0, 0, 0.5], ["Sb", "2d", "1/3", "2/3", 0.838], ["O", "3e", 0.5, 0, 0], ["O", "6i", 0.1784, 0.8216, 0.6862]], "relaxed_in": "r²SCAN", "before_relaxation": {"source": "a calculated one from the Alexandria database", "space_group": "P-3m1", "cell": {"a": 6.138, "c": 7.553}, "sites": [["Ba", "1a", 0, 0, 0], ["Ba", "2d", "1/3", "2/3", 0.3163], ["La", "1b", 0, 0, 0.5], ["Sb", "2d", "1/3", "2/3", 0.8365], ["O", "3e", 0.5, 0, 0], ["O", "6i", 0.1774, 0.8226, 0.6847]]}}, "values": {"formation_energy_eV_per_atom": -2.595, "energy_above_hull_meV_per_atom": 70, "cohesive_energy_eV_per_atom": 5.31, "band_gap_eV": 0.0, "states_at_fermi_level_per_eV_per_atom": 0.09, "unenhanced_sommerfeld_coefficient_mJ_per_K2_per_mol_of_atoms": 0.22, "density_g_per_cm3": 6.5, "volume_Å3_per_atom": 15.98, "magnetic_order": "none", "formation_energy_with_spin_orbit_eV_per_atom": -2.59, "band_gap_with_spin_orbit_eV": 0.0, "states_at_fermi_level_with_spin_orbit_per_eV_per_atom": 0.09, "dimensions_of_bonding": 3, "is_polar": false, "nearest_neighbours_Å": {"Sb–O": 1.99, "La–O": 2.34, "Ba–O": 2.95}, "neighbours": {"Ba1": "12 O (6 at 3.01 and 6 at 3.04 Å) [BaO₁₂ cuboctahedron]", "Ba2": "12 O (3 at 2.95, 6 at 3.04 and 3 at 3.21 Å) [BaO₁₂ cuboctahedron]", "La": "6 O at 2.34 Å [LaO₆ octahedron]", "Sb": "6 O (3 at 1.99 and 3 at 2.13 Å) [SbO₆ octahedron]", "O1": "2 Sb at 2.13 Å (180° apart) and 4 Ba (2 at 2.95 and 2 at 3.04 Å)", "O2": "1 Sb at 1.99 Å, 1 La at 2.34 Å and 4 Ba (1 at 3.01, 2 at 3.04 and 1 at 3.21 Å)"}, "shortest_distances_of_other_pairs_Å": {"Ba–Sb": 3.58, "Ba–La": 3.74}, "lowest_mixture_of_other_formulas": [{"formula": "Ba2LaSbO6", "space_group": "R-3", "share_of_atoms": 0.667, "formation_energy_eV_per_atom": -2.863, "structure_is_from": "the Materials Project"}, {"formula": "Ba2Sb2O5", "space_group": "Pnma", "share_of_atoms": 0.15, "formation_energy_eV_per_atom": -2.276, "structure_is_from": "the Materials Project"}, {"formula": "BaSb2O6", "space_group": "P-31m", "share_of_atoms": 0.1, "formation_energy_eV_per_atom": -2.075, "structure_is_from": "the Materials Project"}, {"formula": "Ba4Sb2O9", "space_group": "P6_3/m", "share_of_atoms": 0.083, "formation_energy_eV_per_atom": -2.485, "structure_is_by_analogy": true}], "energy_above_that_mixture_meV_per_atom": 70}, "notes_on_the_results": {"notes": ["Through its 12 O, Ba1 shares faces with 6 Ba, 2 La and 6 Sb, and corners with 12 Ba. Through its 12 O, Ba2 shares faces with 6 Ba, 3 La and 5 Sb, and corners with 12 Ba. Through its 6 O, La shares faces with 8 Ba, and corners with 6 Sb. Through its 6 O, Sb shares faces with 8 Ba, and corners with 3 La and 3 Sb (Sb–O–Sb 180°).", "No lower state came from starting with parallel spins.", "Its Fermi level lies about 1.6 eV above a gap of about 1.6 eV, with 1 electron between them for every 15 atoms.", "By the formula's charges, its Sb has a partly filled s shell, so in the real crystal those ions may split into two valences and open a gap. In our tests BaBiO₃, SrBiO₃ and BiO₂ were metals with one Bi site, but had gaps in lower forms with two."]}, "run_times": {"relaxation_and_ground_state": ["The learned potential PET-MAD, first guess at the structure, which DFT may not use (15 atoms): 9 s on 4 vCPUs (AMD EPYC).", "r²SCAN single point, 4 runs (15 atoms): from 9 s (100 k-points, light settings) to 15 s (100 k-points, spin-polarised, light settings) on 4 vCPUs (AMD EPYC), summing to 45 s.", "r²SCAN single point (15 atoms, 448 k-points): 9 s on 16 vCPUs (AMD EPYC).", "r²SCAN relaxation (15 atoms, 144 k-points, 5 steps): 10 s on 16 vCPUs (AMD EPYC).", "r²SCAN single point with band energies (15 atoms, 243 k-points, bands at 117 k-points): 13 s on 16 vCPUs (AMD EPYC).", "r²SCAN single point with density of states (15 atoms, 100 k-points, 800-point k-mesh for the density of states): 11 s on 16 vCPUs (AMD EPYC).", "r²SCAN+SOC single point with density of states (15 atoms, 100 k-points, 800-point k-mesh for the density of states): 26 s on 16 vCPUs (AMD EPYC).", "Together these used 22 vCPU-minutes."]}}